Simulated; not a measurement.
{"material": "Zn₀.₅Cd₀.₂₅Mg₀.₂₅S₀.₂₅Se₀.₄₃₇₅Te₀.₃₁₂₅/InP on InP(110)", "family": "junctions between semiconductors of different families", "design": {"substrate": "InP", "face": "110", "first": "Zn0.5Cd0.25Mg0.25S0.25Se0.4375Te0.3125", "second": "InP"}, "junction": "Zn₀.₅Cd₀.₂₅Mg₀.₂₅S₀.₂₅Se₀.₄₃₇₅Te₀.₃₁₂₅/InP on InP(110)", "substrate": "InP", "face": "110", "method": "VASP. Each layer is strained to the substrate's lattice and relaxed in r²SCAN+rVV10. Its band edges are HSE06's, plus the shift that spin–orbit coupling gives the valence edge in r²SCAN. A superlattice of the two, relaxed in r²SCAN, lines them up. An alloy's conduction edge is the centre of its lowest unfolded valley. Its valence edge comes from the centre of its cell's three top levels, split again by the standard three-band formula, with its parents' calculated splitting under this strain and the cell's own strength of spin–orbit coupling.", "check_against_measurements": {"summary": "Against 14 measured junctions between families, the barrier for holes missed by 0.38 eV on average and by up to 0.75. Ten have germanium or its tin alloy as one side, six of them from one laboratory, and all ten steps came out too large in size. Only two join a III–V to a II–VI, and both came out about 0.2 eV too small. The other two, with silicon and copper chloride, came out 0.6 eV too small, and silicon-rich layers were left out of these rules after that was seen. Ten were measured on (001), where the offset depends on the interface's make-up, and all were calculated on (110). Barriers for electrons missed by 0.34 on average, their changes were no better than predicting none, and the gaps weren't scored.", "properties": {"barrier for holes": {"bar": "missed, with values 0.38 eV off on average against a bar of 0.34, though its error in a change is 0.17 where predicting no change has 0.49", "least_change_taken_as_resolved": "0.65 eV"}}, "failed": {"barrier for electrons": "an error in a change of 0.34 eV, against a bar of 0.17 and 0.33 for predicting no change"}}, "limits": "The atoms are at rest and the interfaces abrupt. Each layer is taken as coherent and uniform, whether or not it could be grown so. This method's gaps are mostly too small, by up to about 0.3 eV in cubic III–V compounds, 0.5 in cubic II–VI ones and 0.9 in ZnO, so it can close a narrow gap that is really open. Real interfaces between families mix and dope each other, which is left out. Against the centre of the top levels in cells of 256 atoms, in r²SCAN without spin–orbit coupling, an alloy's valence edge was mostly within 0.04 eV, but up to 0.12 too low in alloys of very unlike anions, whose highest, partly localised level lay up to 0.18 above it. The small cell also mixes the valleys, so the conduction edge can lie 0.3 eV above the cell's lowest level, and is then uncertain by about 0.1.", "definition": "A barrier is the step in energy that a carrier meets in passing from the first layer into the second, as the mean of the superlattice's two interfaces. For electrons it is the second layer's conduction edge less the first's, and for holes the first layer's valence edge less the second's.", "barriers_eV": {"HSE06": {"electrons": -0.253, "holes": -0.466}, "HSE06 with spin–orbit coupling": {"electrons": -0.253, "holes": -0.327}}, "alignment_as_calculated": "of type I, with both carriers in the second layer, though its smaller barrier is near enough to zero for the method's error to change the type", "first_layer": {"material": "Zn0.5Cd0.25Mg0.25S0.25Se0.4375Te0.3125", "cell": "one special quasirandom structure of 32 atoms", "unstrained_a_by_Vegards_law_A": 5.909, "mean_strain_in_plane_percent": -0.41, "strain_along_growth_axis_percent": 0.36, "mean_tensile_stress_in_plane_GPa": -0.1, "mean_bond_lengths_A": {"Cd–S": 2.561, "Cd–Se": 2.641, "Cd–Te": 2.779, "Mg–S": 2.478, "Mg–Se": 2.561, "Mg–Te": 2.745, "Zn–S": 2.374, "Zn–Se": 2.478, "Zn–Te": 2.608}, "band_gap_eV": {"HSE06": 2.13, "HSE06 with spin–orbit coupling": 1.964}, "HSE06_valleys_above_conduction_edge_eV": {"Γ": [0.0], "X": [1.45, 1.45, 1.31], "L": [1.32, 1.34, 1.33, 1.35], "Δ": [1.56, 1.56, 1.46]}, "splitting_of_top_two_valence_bands_from_its_parents_under_this_strain_eV": 0.027, "small_cells_own_highest_level_above_the_valence_edge_eV": 0.066, "structure_before_relaxing": {"cell_A": [[8.323, 0.0, 0.0], [0.0, 11.77, 0.0], [0.0, 0.0, 8.377]], "symbols": ["Zn", "Se", "Cd", "S", "Mg", "Te", "Mg", "Se", "Cd", "S", "Zn", "S", "Cd", "Te", "Mg", "S", "Zn", "Se", "Zn", "Te", "Zn", "Se", "Cd", "Se", "Zn", "Se", "Zn", "Te", "Mg", "Te", "Zn", "Se"], "positions_A": [[0.0, 0.0, 1.047], [0.0, 1.471, 3.141], [2.081, 2.942, 3.141], [2.081, 4.414, 1.047], [0.0, 0.0, 5.236], [0.0, 1.471, 7.33], [2.081, 2.942, 7.33], [2.081, 4.414, 5.236], [0.0, 5.885, 1.047], [0.0, 7.356, 3.141], [2.081, 8.828, 3.141], [2.081, 10.299, 1.047], [0.0, 5.885, 5.236], [0.0, 7.356, 7.33], [2.081, 8.828, 7.33], [2.081, 10.299, 5.236], [4.161, 0.0, 1.047], [4.161, 1.471, 3.141], [6.242, 2.942, 3.141], [6.242, 4.414, 1.047], [4.161, 0.0, 5.236], [4.161, 1.471, 7.33], [6.242, 2.942, 7.33], [6.242, 4.414, 5.236], [4.161, 5.885, 1.047], [4.161, 7.356, 3.141], [6.242, 8.828, 3.141], [6.242, 10.299, 1.047], [4.161, 5.885, 5.236], [4.161, 7.356, 7.33], [6.242, 8.828, 7.33], [6.242, 10.299, 5.236]]}, "structure_after_relaxing": {"cell_A": [[8.323, 0.0, 0.0], [0.0, 11.77, 0.0], [0.0, 0.0, 8.386]], "symbols": ["Zn", "Se", "Cd", "S", "Mg", "Te", "Mg", "Se", "Cd", "S", "Zn", "S", "Cd", "Te", "Mg", "S", "Zn", "Se", "Zn", "Te", "Zn", "Se", "Cd", "Se", "Zn", "Se", "Zn", "Te", "Mg", "Te", "Zn", "Se"], "positions_A": [[0.133, -0.074, 1.181], [-0.051, 1.409, 3.112], [2.118, 2.916, 3.082], [2.194, 4.494, 1.077], [0.056, -0.205, 5.079], [0.143, 1.317, 7.37], [2.253, 3.064, 7.451], [2.127, 4.376, 5.259], [0.123, 6.003, 1.2], [0.053, 7.633, 3.174], [2.062, 8.945, 3.15], [2.09, 10.374, 1.226], [-0.006, 5.905, 5.069], [0.021, 7.554, 7.293], [2.14, 9.279, 7.367], [2.162, 10.301, 5.098], [4.031, -0.045, 1.125], [4.212, 1.318, 3.177], [6.211, 2.742, 3.183], [6.145, 4.407, 1.18], [4.087, -0.119, 5.184], [4.041, 1.2, 7.331], [6.143, 2.812, 7.274], [6.2, 4.3, 5.08], [4.025, 5.952, 1.182], [4.09, 7.476, 3.104], [6.254, 8.745, 3.193], [6.232, 10.303, 1.094], [4.162, 5.855, 5.074], [4.112, 7.37, 7.371], [6.167, 8.931, 7.26], [6.141, 10.242, 5.179]]}}, "second_layer": {"material": "InP", "cell": "four atoms", "unstrained_a_by_Vegards_law_A": 5.885, "mean_strain_in_plane_percent": 0.0, "strain_along_growth_axis_percent": -0.0, "mean_tensile_stress_in_plane_GPa": -0.0, "mean_bond_lengths_A": {"In–P": 2.548}, "band_gap_eV": {"HSE06": 1.411, "HSE06 with spin–orbit coupling": 1.384}, "HSE06_valleys_above_conduction_edge_eV": {"Γ": [0.0], "L": [0.81, 0.81, 0.81, 0.81], "X": [0.97, 0.97, 0.97], "Δ": [1.04, 1.04, 1.04]}, "r2SCAN_splitting_of_top_two_valence_bands_eV": 0.0, "structure_before_relaxing": {"cell_A": [[4.161, 0.0, 0.0], [0.0, 5.885, 0.0], [0.0, 0.0, 4.161]], "symbols": ["In", "P", "In", "P"], "positions_A": [[0.0, 0.0, 1.04], [0.0, 1.471, 3.121], [2.081, 2.942, 3.121], [2.081, 4.414, 1.04]]}, "structure_after_relaxing": {"cell_A": [[4.161, 0.0, 0.0], [0.0, 5.885, 0.0], [0.0, 0.0, 4.161]], "symbols": ["In", "P", "In", "P"], "positions_A": [[0.0, 0.0, 1.04], [0.0, 1.471, 3.121], [2.081, 2.942, 3.121], [2.081, 4.414, 1.04]]}}, "superlattice_before_relaxing": {"cell_A": [[8.323, 0.0, 0.0], [0.0, 11.77, 0.0], [0.0, 0.0, 33.418]], "symbols": ["Zn", "Se", "Cd", "S", "Mg", "Te", "Mg", "Se", "Cd", "S", "Zn", "S", "Cd", "Te", "Mg", "S", "Zn", "Se", "Zn", "Te", "Zn", "Se", "Cd", "Se", "Zn", "Se", "Zn", "Te", "Mg", "Te", "Zn", "Se", "Zn", "Se", "Cd", "S", "Mg", "Te", "Mg", "Se", "Cd", "S", "Zn", "S", "Cd", "Te", "Mg", "S", "Zn", "Se", "Zn", "Te", "Zn", "Se", "Cd", "Se", "Zn", "Se", "Zn", "Te", "Mg", "Te", "Zn", "Se", "In", "P", "In", "P", "In", "P", "In", "P", "In", "P", "In", "P", "In", "P", "In", "P", "In", "P", "In", "P", "In", "P", "In", "P", "In", "P", "In", "P", "In", "P", "In", "P", "In", "P", "In", "P", "In", "P", "In", "P", "In", "P", "In", "P", "In", "P", "In", "P", "In", "P", "In", "P", "In", "P", "In", "P", "In", "P", "In", "P", "In", "P", "In", "P"], "positions_A": [[0.133, 11.696, 1.181], [8.272, 1.409, 3.112], [2.118, 2.916, 3.082], [2.194, 4.494, 1.077], [0.056, 11.565, 5.079], [0.143, 1.317, 7.37], [2.253, 3.064, 7.451], [2.127, 4.376, 5.259], [0.123, 6.003, 1.2], [0.053, 7.633, 3.174], [2.062, 8.945, 3.15], [2.09, 10.374, 1.226], [8.317, 5.905, 5.069], [0.021, 7.554, 7.293], [2.14, 9.279, 7.367], [2.162, 10.301, 5.098], [4.031, 11.725, 1.125], [4.212, 1.318, 3.177], [6.211, 2.742, 3.183], [6.145, 4.407, 1.18], [4.087, 11.651, 5.184], [4.041, 1.2, 7.331], [6.143, 2.812, 7.274], [6.2, 4.3, 5.08], [4.025, 5.952, 1.182], [4.09, 7.476, 3.104], [6.254, 8.745, 3.193], [6.232, 10.303, 1.094], [4.162, 5.855, 5.074], [4.112, 7.37, 7.371], [6.167, 8.931, 7.26], [6.141, 10.242, 5.179], [0.133, 11.696, 9.568], [8.272, 1.409, 11.499], [2.118, 2.916, 11.469], [2.194, 4.494, 9.464], [0.056, 11.565, 13.466], [0.143, 1.317, 15.757], [2.253, 3.064, 15.837], [2.127, 4.376, 13.646], [0.123, 6.003, 9.586], [0.053, 7.633, 11.56], [2.062, 8.945, 11.537], [2.09, 10.374, 9.612], [8.317, 5.905, 13.455], [0.021, 7.554, 15.68], [2.14, 9.279, 15.754], [2.162, 10.301, 13.485], [4.031, 11.725, 9.511], [4.212, 1.318, 11.563], [6.211, 2.742, 11.57], [6.145, 4.407, 9.566], [4.087, 11.651, 13.571], [4.041, 1.2, 15.717], [6.143, 2.812, 15.66], [6.2, 4.3, 13.467], [4.025, 5.952, 9.569], [4.09, 7.476, 11.491], [6.254, 8.745, 11.579], [6.232, 10.303, 9.48], [4.162, 5.855, 13.46], [4.112, 7.37, 15.758], [6.167, 8.931, 15.646], [6.141, 10.242, 13.565], [0.0, 0.0, 17.813], [0.0, 1.471, 19.894], [2.081, 2.942, 19.894], [2.081, 4.414, 17.813], [0.0, 0.0, 21.974], [0.0, 1.471, 24.055], [2.081, 2.942, 24.055], [2.081, 4.414, 21.974], [0.0, 0.0, 26.136], [0.0, 1.471, 28.216], [2.081, 2.942, 28.216], [2.081, 4.414, 26.136], [0.0, 0.0, 30.297], [0.0, 1.471, 32.378], [2.081, 2.942, 32.378], [2.081, 4.414, 30.297], [0.0, 5.885, 17.813], [0.0, 7.356, 19.894], [2.081, 8.828, 19.894], [2.081, 10.299, 17.813], [0.0, 5.885, 21.974], [0.0, 7.356, 24.055], [2.081, 8.828, 24.055], [2.081, 10.299, 21.974], [0.0, 5.885, 26.136], [0.0, 7.356, 28.216], [2.081, 8.828, 28.216], [2.081, 10.299, 26.136], [0.0, 5.885, 30.297], [0.0, 7.356, 32.378], [2.081, 8.828, 32.378], [2.081, 10.299, 30.297], [4.161, 0.0, 17.813], [4.161, 1.471, 19.894], [6.242, 2.942, 19.894], [6.242, 4.414, 17.813], [4.161, 0.0, 21.974], [4.161, 1.471, 24.055], [6.242, 2.942, 24.055], [6.242, 4.414, 21.974], [4.161, 0.0, 26.136], [4.161, 1.471, 28.216], [6.242, 2.942, 28.216], [6.242, 4.414, 26.136], [4.161, 0.0, 30.297], [4.161, 1.471, 32.378], [6.242, 2.942, 32.378], [6.242, 4.414, 30.297], [4.161, 5.885, 17.813], [4.161, 7.356, 19.894], [6.242, 8.828, 19.894], [6.242, 10.299, 17.813], [4.161, 5.885, 21.974], [4.161, 7.356, 24.055], [6.242, 8.828, 24.055], [6.242, 10.299, 21.974], [4.161, 5.885, 26.136], [4.161, 7.356, 28.216], [6.242, 8.828, 28.216], [6.242, 10.299, 26.136], [4.161, 5.885, 30.297], [4.161, 7.356, 32.378], [6.242, 8.828, 32.378], [6.242, 10.299, 30.297]]}, "superlattice_after_relaxing": {"cell_A": [[8.323, 0.0, 0.0], [0.0, 11.77, 0.0], [0.0, 0.0, 33.418]], "symbols": ["Zn", "Se", "Cd", "S", "Mg", "Te", "Mg", "Se", "Cd", "S", "Zn", "S", "Cd", "Te", "Mg", "S", "Zn", "Se", "Zn", "Te", "Zn", "Se", "Cd", "Se", "Zn", "Se", "Zn", "Te", "Mg", "Te", "Zn", "Se", "Zn", "Se", "Cd", "S", "Mg", "Te", "Mg", "Se", "Cd", "S", "Zn", "S", "Cd", "Te", "Mg", "S", "Zn", "Se", "Zn", "Te", "Zn", "Se", "Cd", "Se", "Zn", "Se", "Zn", "Te", "Mg", "Te", "Zn", "Se", "In", "P", "In", "P", "In", "P", "In", "P", "In", "P", "In", "P", "In", "P", "In", "P", "In", "P", "In", "P", "In", "P", "In", "P", "In", "P", "In", "P", "In", "P", "In", "P", "In", "P", "In", "P", "In", "P", "In", "P", "In", "P", "In", "P", "In", "P", "In", "P", "In", "P", "In", "P", "In", "P", "In", "P", "In", "P", "In", "P", "In", "P", "In", "P"], "positions_A": [[0.16, 11.815, 0.965], [8.283, 1.385, 3.036], [2.121, 2.908, 3.045], [2.181, 4.501, 1.038], [0.042, 11.55, 5.013], [0.142, 1.312, 7.297], [2.246, 3.067, 7.388], [2.141, 4.384, 5.207], [0.124, 6.066, 1.08], [0.053, 7.629, 3.125], [2.056, 8.955, 3.098], [2.072, 10.365, 1.136], [8.32, 5.897, 5.017], [0.025, 7.542, 7.247], [2.141, 9.269, 7.298], [2.151, 10.3, 5.046], [4.011, 11.781, 1.02], [4.206, 1.292, 3.152], [6.214, 2.702, 3.178], [6.153, 4.442, 1.216], [4.079, 11.648, 5.155], [4.028, 1.201, 7.289], [6.138, 2.799, 7.236], [6.199, 4.294, 5.046], [4.018, 6.008, 0.992], [4.089, 7.475, 3.008], [6.262, 8.741, 3.192], [6.256, 10.363, 1.134], [4.172, 5.859, 4.982], [4.109, 7.355, 7.296], [6.167, 8.909, 7.236], [6.134, 10.236, 5.166], [0.133, 11.684, 9.49], [8.275, 1.382, 11.434], [2.112, 2.904, 11.41], [2.189, 4.478, 9.4], [0.026, 11.518, 13.382], [0.046, 1.357, 15.609], [2.228, 2.998, 15.697], [2.127, 4.399, 13.563], [0.113, 5.984, 9.535], [0.051, 7.613, 11.516], [2.058, 8.92, 11.457], [2.086, 10.355, 9.536], [8.287, 5.894, 13.413], [-0.033, 7.473, 15.704], [2.13, 9.153, 15.582], [2.154, 10.285, 13.394], [4.024, 11.712, 9.453], [4.207, 1.297, 11.5], [6.213, 2.709, 11.527], [6.138, 4.388, 9.529], [4.122, 11.603, 13.481], [4.118, 1.265, 15.553], [6.135, 3.017, 15.762], [6.197, 4.278, 13.413], [4.02, 5.938, 9.496], [4.089, 7.463, 11.418], [6.259, 8.73, 11.545], [6.229, 10.291, 9.446], [4.189, 5.833, 13.368], [4.21, 7.378, 15.658], [6.211, 9.06, 15.802], [6.154, 10.179, 13.564], [0.002, -0.091, 18.016], [-0.004, 1.496, 19.985], [2.079, 2.963, 19.92], [2.101, 4.358, 17.804], [0.0, 0.011, 22.053], [0.002, 1.482, 24.131], [2.082, 2.955, 24.103], [2.078, 4.422, 22.021], [0.001, 0.011, 26.212], [-0.006, 1.487, 28.289], [2.08, 2.947, 28.259], [2.082, 4.429, 26.187], [0.01, 0.033, 30.386], [0.059, 1.436, 32.512], [2.105, 2.939, 32.388], [2.085, 4.424, 30.34], [0.02, 5.788, 17.975], [0.002, 7.37, 19.958], [2.082, 8.845, 19.907], [2.089, 10.283, 17.816], [0.002, 5.904, 22.043], [0.003, 7.381, 24.113], [2.083, 8.853, 24.105], [2.078, 10.307, 22.012], [0.001, 5.904, 26.187], [-0.007, 7.363, 28.273], [2.083, 8.825, 28.282], [2.083, 10.309, 26.204], [0.008, 5.892, 30.36], [0.036, 7.411, 32.387], [2.099, 8.866, 32.391], [2.091, 10.343, 30.34], [4.149, -0.042, 17.92], [4.163, 1.5, 19.935], [6.242, 2.965, 19.945], [6.222, 4.406, 17.861], [4.161, 0.006, 22.012], [4.16, 1.476, 24.103], [6.241, 2.949, 24.111], [6.244, 4.427, 22.037], [4.162, 0.016, 26.197], [4.17, 1.495, 28.279], [6.245, 2.975, 28.269], [6.243, 4.433, 26.186], [4.156, 0.047, 30.381], [4.12, 1.402, 32.543], [6.241, 2.795, 32.362], [6.242, 4.408, 30.381], [4.14, 5.828, 18.022], [4.158, 7.383, 20.003], [6.239, 8.84, 19.883], [6.224, 10.288, 17.784], [4.159, 5.892, 22.066], [4.159, 7.376, 24.133], [6.24, 8.845, 24.079], [6.244, 10.305, 21.988], [4.162, 5.903, 26.211], [4.173, 7.364, 28.299], [6.244, 8.854, 28.247], [6.242, 10.314, 26.165], [4.157, 5.898, 30.391], [4.119, 7.332, 32.492], [6.219, 8.732, 32.284], [6.236, 10.34, 30.321]]}, "run_times": ["r²SCAN+rVV10 relaxation of a strained layer in VASP, 2 runs (4 to 32 atoms): 53 to 1,845 s each on 16 vCPUs (AMD EPYC, Intel Xeon).", "r²SCAN and HSE06 levels of a strained layer in VASP, 2 runs (4 to 32 atoms): 90 to 1,637 s each on 16 vCPUs (AMD EPYC, Intel Xeon).", "r²SCAN levels of a strained layer, without and with spin–orbit coupling, in VASP, 2 runs (4 to 32 atoms): 52 to 870 s each on 16 vCPUs (Intel Xeon).", "r²SCAN relaxation of the superlattice in VASP, 2 runs (128 atoms): 2,023 to 4,360 s each on 60 vCPUs (AMD EPYC)."]}